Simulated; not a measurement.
{"material": "Er₃Si₅ on N-terminated diamond(110)", "family": "contacts to diamond", "design": {"semiconductor": "diamond", "face": "(110)", "contact": "Er3Si5", "termination": "N"}, "name": "Er₃Si₅ on N-terminated diamond(110)", "semiconductor": "diamond", "semiconductor_face": "(110)", "contact": "Er3Si5", "contact_structure": "AlB₂ type with ordered vacancies", "contact_space_group": "P-62m", "spin": "none, so any magnetic order is left out", "terminating_element": "N", "segregated_element": null, "method": "Periodic cells of alternating semiconductor and contact, each with two interfaces and its own orientation of the contact, which takes the strain. The learned potential PET-MAD chose each cell's endings and arrangement. Our DFT code then relaxed all but the semiconductor's middle in r²SCAN (PAW, 480 eV). A barrier joins r²SCAN's Fermi level to the bulk's HSE06 band edges through the electrostatic potential in that middle, with spin–orbit coupling in the valence edge. It and the interface energy are means of the cell's two interfaces. The interface energy is against the bulk semiconductor and the strained contact, whose strain energy is the learned potential's, at the chemical potentials given, which are in the middle of any range that is left free, and against the pure element for any added atoms. That with no reservoir has each cell at the potentials that favour it least, of those that the two crystals allow. A relaxation has settled once its forces are under 0.12 eV/Å and the next step promises under 0.03 eV, or once they are under 0.35 eV/Å and two steps have gained under 0.03 eV.", "check_against_measurements": {"summary": "This method failed its comparison with measurements on such contacts. Against published hole barriers of 38 contacts on bare or terminated diamond, it was 0.62 eV off (root mean square), and 0.31 eV too high on average. The difference between two contacts or terminations was 0.66 eV off, which ties with the 0.67 eV of predicting none. Compounds and interface energies are unchecked. That comparison came before terminated faces were made to keep their order, and a rerun of most of those cases was no better. The calculated gap is 5.30 eV, against a measured 5.47 (as quoted by Baumann and Nemanich, Journal of Applied Physics 83, 2072, 1998). So these values are this method's, and aren't known to be a real contact's.", "properties": {}}, "known_limit": "Where our DFT code holds a lanthanide's 4f shell in the core, it uses pslibrary's PAW files with an added f projector. That projector was set by agreement with VASP, so a repeat in VASP isn't wholly independent.", "notes": ["with one cell, the barrier is that of the arrangement found, and another search could give a different one", "the 4f electrons of Er are held in the core, as for a trivalent atom", "every interface is clean and at 0 K; the search lets the outer 3 to 4 Å of each crystal mix, which for a reactive metal can take up most or all of the contact, as that may be only 11 Å thick", "the search is short and can miss the lowest arrangement, and the barriers have no image lowering or band bending", "the k-mesh is shifted to leave out the zone's centre, so states at a band's very edge aren't sampled; a negative barrier means that the Fermi level lies in the band, and its size is rough", "VASP supplied the band edges' small steps from the k-mesh to the true extrema, and the spin–orbit shift", "the learned potential was given Y in place of Er", "each face has one terminating atom for each of its outer atoms, and the search favoured arrangements that keep that layer on it under the contact"], "electron_barrier_eV": 2.4, "hole_barrier_eV": 2.89, "hse06_band_gap_eV": 5.3, "interface_energy_J_per_m2": 4.54, "interface_energy_with_no_reservoir_J_per_m2": 4.98, "values_are": "means over the cells", "cells_without_a_result": 0, "barrier_standard_error_eV": 0.53, "barrier_standard_error_is": "from the difference between a cell's two interfaces", "chemical_potentials_against_the_elements_eV": {"C": 0.0, "Er": -0.93, "Si": -0.56}, "cells": [{"contact_face": "(10-10)", "contact_strains_percent": [5.9, -5.5], "area_angstrom2": 26.9, "formula": "C90Er7N12Si9", "electron_barrier_eV": 2.4, "hole_barrier_eV": 2.89, "interface_energy_J_per_m2": 4.54, "rough_electron_barriers_at_the_semiconductors_upper_and_lower_faces_from_the_field_in_its_middle_eV": [2.93, 1.87], "k_mesh": [6, 4, 1], "largest_force_eV_per_angstrom": 0.301, "relaxation_settled": true, "thickest_mixed_layer_angstrom": 0.0, "contact_atoms": 16, "contact_atoms_over_3.6_angstrom_from_the_semiconductors": 14, "structure_from_the_learned_potential": {"lattice_angstrom": [[2.518, 3.561, 0.0], [-5.035, 3.561, 0.0], [-0.094, 0.066, 34.717]], "species": ["Si", "Si", "Er", "Er", "N", "N", "N", "N", "N", "N", "C", "C", "C", "C", "C", "C", "C", "C", "C", "C", "C", "C", "C", "C", "C", "C", "C", "C", "C", "C", "C", "C", "C", "C", "C", "C", "C", "C", "C", "C", "C", "C", "C", "C", "C", "C", "C", "C", "C", "C", "C", "C", "C", "C", "C", "C", "C", "C", "C", "C", "C", "C", "C", "C", "C", "C", "C", "C", "C", "C", "C", "C", "C", "C", "C", "C", "C", "C", "C", "C", "C", "C", "C", "C", "C", "C", "C", "C", "C", "C", "C", "C", "C", "C", "C", "C", "C", "C", "C", "C", "N", "N", "N", "N", "N", "N", "Er", "Si", "Si", "Er", "Si", "Si", "Er", "Er", "Si", "Si", "Er", "Si"], "cartesian_positions_angstrom": [[-0.343, 1.137, -14.047], [-3.386, 3.297, -13.869], [-0.611, 4.008, -12.795], [-3.145, 5.796, -12.333], [-1.644, 4.676, -10.8], [0.388, 3.342, -10.786], [1.351, 4.388, -10.648], [-2.609, 3.633, -10.651], [-4.986, 3.594, -10.52], [-3.822, 4.422, -10.521], [-1.319, 5.357, -9.501], [-1.257, 1.791, -9.493], [-2.534, 2.673, -9.492], [0.052, 2.654, -9.502], [-2.518, 6.256, -9.34], [-3.775, 5.327, -9.347], [-0.009, 3.572, -8.237], [-1.272, 4.445, -8.229], [-2.521, 3.54, -8.184], [-1.272, 0.911, -8.192], [-0.016, 0.015, -8.124], [-3.774, 4.442, -8.134], [-1.269, 5.338, -6.934], [-0.005, 2.677, -6.943], [-2.522, 2.659, -6.928], [-1.264, 1.786, -6.929], [-2.531, 6.231, -6.892], [-3.784, 5.338, -6.896], [-1.262, 4.442, -5.672], [-0.002, 3.56, -5.674], [1.255, 4.452, -5.668], [-2.524, 3.557, -5.668], [-3.779, 4.455, -5.645], [-0.002, 0.004, -5.645], [-1.26, 1.779, -4.406], [-0.0, 2.669, -4.408], [-1.256, 5.34, -4.409], [-2.516, 2.67, -4.407], [1.261, 1.782, -4.394], [-2.514, 6.23, -4.398], [-2.518, 3.561, -3.147], [-1.259, 4.451, -3.147], [-2.518, 7.121, -3.147], [-3.777, 4.451, -3.147], [0.0, 3.561, -3.147], [-1.259, 0.89, -3.147], [-1.259, 5.341, -1.888], [-2.518, 2.67, -1.888], [-3.777, 5.341, -1.888], [-2.518, 6.231, -1.888], [-1.259, 1.78, -1.888], [0.0, 2.67, -1.888], [-2.518, 3.561, -0.629], [-1.259, 4.451, -0.629], [-2.518, 7.121, -0.629], [-3.777, 4.451, -0.629], [0.0, 3.561, -0.629], [1.259, 4.451, -0.629], [-1.259, 5.341, 0.629], [-2.518, 2.67, 0.629], [-3.777, 5.341, 0.629], [-2.518, 6.231, 0.629], [-1.259, 1.78, 0.629], [0.0, 2.67, 0.629], [-2.518, 3.561, 1.888], [-1.259, 4.451, 1.888], [-2.518, 7.121, 1.888], [-3.777, 4.451, 1.888], [0.0, 3.561, 1.888], [1.259, 4.451, 1.888], [-1.259, 5.341, 3.147], [-2.518, 2.67, 3.147], [-3.777, 5.341, 3.147], [-2.518, 6.231, 3.147], [-1.259, 1.78, 3.147], [0.0, 2.67, 3.147], [-3.775, 4.448, 4.389], [-5.033, 3.559, 4.394], [-0.003, 3.569, 4.411], [-2.516, 3.557, 4.409], [-1.255, 0.889, 4.404], [-1.262, 4.453, 4.418], [-3.779, 5.337, 5.634], [-2.524, 6.226, 5.637], [0.001, 2.676, 5.671], [-2.511, 2.657, 5.669], [-1.254, 1.781, 5.67], [-1.26, 5.338, 5.686], [-3.766, 4.437, 6.869], [-0.006, 0.008, 6.87], [-1.263, 0.906, 6.932], [-2.516, 3.531, 6.932], [0.001, 3.564, 6.97], [-1.265, 4.435, 6.974], [-3.776, 5.319, 8.088], [-2.519, 6.245, 8.088], [-1.314, 5.346, 8.239], [-2.529, 2.663, 8.246], [0.056, 2.658, 8.24], [-1.25, 1.782, 8.245], [-3.825, 4.418, 9.259], [-4.988, 3.589, 9.255], [-2.591, 3.638, 9.391], [1.327, 4.368, 9.391], [-1.63, 4.646, 9.522], [0.36, 3.365, 9.52], [-3.147, 5.792, 11.077], [-3.43, 3.325, 12.768], [-0.309, 1.108, 12.888], [-0.598, 3.987, 13.115], [-2.731, 2.826, 14.971], [-0.839, 1.488, 15.246], [-3.107, 5.763, 14.773], [-0.689, 4.051, 16.82], [-3.957, 3.691, 16.852], [-0.808, 1.466, 18.247], [-3.124, 5.772, 18.88], [-2.695, 2.797, 18.69]]}, "structure_relaxed_in_r2scan": {"lattice_angstrom": [[2.518, 3.561, 0.0], [-5.035, 3.561, 0.0], [-0.099, 0.068, 34.54]], "species": ["Si", "Si", "Er", "Er", "N", "N", "N", "N", "N", "N", "C", "C", "C", "C", "C", "C", "C", "C", "C", "C", "C", "C", "C", "C", "C", "C", "C", "C", "C", "C", "C", "C", "C", "C", "C", "C", "C", "C", "C", "C", "C", "C", "C", "C", "C", "C", "C", "C", "C", "C", "C", "C", "C", "C", "C", "C", "C", "C", "C", "C", "C", "C", "C", "C", "C", "C", "C", "C", "C", "C", "C", "C", "C", "C", "C", "C", "C", "C", "C", "C", "C", "C", "C", "C", "C", "C", "C", "C", "C", "C", "C", "C", "C", "C", "C", "C", "C", "C", "C", "C", "N", "N", "N", "N", "N", "N", "Er", "Si", "Si", "Er", "Si", "Si", "Er", "Er", "Si", "Si", "Er", "Si"], "cartesian_positions_angstrom": [[-0.344, 1.145, -13.991], [-3.366, 3.276, -13.825], [-0.605, 4.003, -12.899], [-3.142, 5.791, -12.358], [-1.638, 4.674, -10.801], [0.379, 3.341, -10.801], [1.328, 4.39, -10.653], [-2.589, 3.628, -10.644], [-4.99, 3.601, -10.533], [-3.822, 4.417, -10.532], [-1.316, 5.357, -9.51], [-1.244, 1.785, -9.502], [-2.524, 2.672, -9.498], [0.06, 2.665, -9.509], [-2.52, 6.258, -9.355], [-3.777, 5.319, -9.354], [-0.001, 3.572, -8.228], [-1.266, 4.446, -8.231], [-2.518, 3.54, -8.189], [-1.266, 0.917, -8.194], [-0.015, 0.015, -8.133], [-3.771, 4.44, -8.131], [-1.26, 5.342, -6.94], [-0.008, 2.671, -6.941], [-2.516, 2.667, -6.929], [-1.267, 1.781, -6.927], [-2.521, 6.238, -6.897], [-3.776, 5.346, -6.9], [-1.254, 4.448, -5.677], [0.003, 3.56, -5.674], [1.259, 4.452, -5.663], [-2.516, 3.563, -5.67], [-3.776, 4.454, -5.654], [0.002, 0.002, -5.645], [-1.259, 1.782, -4.405], [0.001, 2.669, -4.408], [-1.253, 5.34, -4.41], [-2.516, 2.674, -4.41], [1.26, 1.779, -4.4], [-2.514, 6.228, -4.398], [-2.518, 3.561, -3.147], [-1.259, 4.451, -3.147], [-2.518, 7.121, -3.147], [-3.777, 4.451, -3.147], [0.0, 3.561, -3.147], [-1.259, 0.89, -3.147], [-1.259, 5.341, -1.888], [-2.518, 2.67, -1.888], [-3.777, 5.341, -1.888], [-2.518, 6.231, -1.888], [-1.259, 1.78, -1.888], [0.0, 2.67, -1.888], [-2.518, 3.561, -0.629], [-1.259, 4.451, -0.629], [-2.518, 7.121, -0.629], [-3.777, 4.451, -0.629], [0.0, 3.561, -0.629], [1.259, 4.451, -0.629], [-1.259, 5.341, 0.629], [-2.518, 2.67, 0.629], [-3.777, 5.341, 0.629], [-2.518, 6.231, 0.629], [-1.259, 1.78, 0.629], [0.0, 2.67, 0.629], [-2.518, 3.561, 1.888], [-1.259, 4.451, 1.888], [-2.518, 7.121, 1.888], [-3.777, 4.451, 1.888], [0.0, 3.561, 1.888], [1.259, 4.451, 1.888], [-1.259, 5.341, 3.147], [-2.518, 2.67, 3.147], [-3.777, 5.341, 3.147], [-2.518, 6.231, 3.147], [-1.259, 1.78, 3.147], [0.0, 2.67, 3.147], [-3.781, 4.455, 4.397], [-5.036, 3.561, 4.394], [0.002, 3.562, 4.416], [-2.52, 3.564, 4.406], [-1.259, 0.894, 4.409], [-1.256, 4.447, 4.414], [-3.767, 5.341, 5.645], [-2.517, 6.236, 5.642], [0.007, 2.677, 5.686], [-2.514, 2.667, 5.667], [-1.257, 1.794, 5.668], [-1.256, 5.338, 5.68], [-3.761, 4.435, 6.873], [-0.008, 0.02, 6.87], [-1.259, 0.923, 6.93], [-2.507, 3.536, 6.932], [0.012, 3.572, 6.978], [-1.257, 4.442, 6.972], [-3.772, 5.318, 8.089], [-2.519, 6.259, 8.087], [-1.325, 5.352, 8.247], [-2.528, 2.666, 8.25], [0.063, 2.656, 8.25], [-1.25, 1.779, 8.257], [-3.827, 4.414, 9.261], [-4.992, 3.599, 9.264], [-2.586, 3.63, 9.396], [1.321, 4.384, 9.411], [-1.646, 4.684, 9.537], [0.383, 3.327, 9.539], [-3.148, 5.786, 11.019], [-3.425, 3.315, 12.775], [-0.313, 1.107, 12.905], [-0.586, 3.974, 13.102], [-2.695, 2.795, 14.944], [-0.815, 1.463, 15.29], [-3.092, 5.745, 14.75], [-0.695, 4.051, 16.759], [-3.881, 3.638, 16.789], [-0.772, 1.435, 18.085], [-3.099, 5.752, 18.741], [-2.656, 2.765, 18.607]]}}], "notes_on_the_results": {"notes": ["the search could add or remove atoms at the chemical potentials given, as if from a reservoir, and the interface energy includes what that gained; had the two crystals been their only source, with pure elements left over, the same cells would give 4.98 J/m², or less if those elements reacted in turn"]}, "run_times": ["structure search with the learned potential PET-MAD (118 atoms): 927 s on 16 vCPUs (AMD EPYC).", "r²SCAN relaxation in our DFT code (118 atoms): 169 s on 16 vCPUs (AMD EPYC).", "r²SCAN single point in our DFT code (118 atoms): 123 s on 16 vCPUs (AMD EPYC)."]}